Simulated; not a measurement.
{"formula": "HoPdBi", "space_group": "F-43m", "property": "point defect", "of": {"defect": "Ho vacancy"}, "method": {"name": "HSE06 supercell at one k-point, with the atoms held where r²SCAN left them after a search in PBEsol, and corrected for its size", "program": "VASP 6.6.1, with our DFT code for the band gap and the permittivities, and pydefect 0.10.1 for the correction", "known_error": "This sort of defect wasn't checked systematically, but donors' levels deeper than 0.1 eV were 0.3 eV from measured ones on average, and anion vacancies' 0.5 eV; those tests had no host whose gap r²SCAN closes."}, "notes": ["This method can miss carriers that trap themselves on low-spin Co in its oxides, so it may miss one on Pd here, and a shallow level may in truth be deep.", "The remaining notes are on the crystal's structure and ground state.", "Ho is calculated as trivalent, with its 4f electrons held in the core, so their moment and levels are left out. Its PAW file is pslibrary's, regenerated with an added f projector that was set by agreement with VASP.", "The ground state's values with spin–orbit coupling are our DFT code's without it, plus the changes that VASP finds in r²SCAN, since our DFT code can't add it with our PAW files that hold 4f electrons in the core."], "caution": "Some of these results are doubtful; see the notes after them.", "values": {"host_band_gap_eV": 0.14, "stable_charges": [0, -1, -2, -3], "transition_levels": [{"charges": "0/-1", "above_valence_band_eV": 0.0, "below_conduction_band_eV": 0.14, "kind": "shallow acceptor"}, {"charges": "-1/-2", "above_valence_band_eV": 0.03, "below_conduction_band_eV": 0.11, "kind": "shallow acceptor"}, {"charges": "-2/-3", "above_valence_band_eV": 0.07, "below_conduction_band_eV": 0.07, "kind": "shallow acceptor"}]}, "structure": {"cell": {"a": 6.65}, "sites": [["Ho", "4a", 0, 0, 0], ["Pd", "4c", 0.25, 0.25, 0.25], ["Bi", "4b", 0.5, 0.5, 0.5]], "relaxed_in": "r²SCAN", "starting_structure": "a calculated one from the Materials Project"}, "ground_state": {"method": "r²SCAN", "program": "our DFT code", "energy_above_hull_meV_per_atom": 0, "magnetic_order_without_4f_moments": "none"}, "notes_on_the_results": {"notes": ["Charges from +3 to −3 were calculated, in a supercell of 48 atoms whose images lie 11.5 Å apart. There, at one mean-value k-point, away from Γ, VASP relaxed 13 defect structures with PBEsol, and then, with r²SCAN, the best at each charge that the defect held. A relaxation stops, often at its first step in the second functional, once it is predicted to gain under 4 meV more in the first or 8 meV in the second, and that gain is counted. One that runs out of steps may have up to 50 meV left. The size correction (after Kumagai and Oba) uses a static permittivity of 20, from our DFT code's perturbation theory with r²SCAN. That functional gives this crystal next to no gap, so the permittivity is a rough one, from a coarse k-mesh that avoids the points of high symmetry.", "VASP then ran HSE06 on three of the defect's structures and on the perfect cell, with the atoms held. Those are the states that were stable in r²SCAN or might become so, and the hybrid hasn't tested any other charge. The valence-band top is the perfect cell's highest level, moved by r²SCAN's step from its k-point to the true top, and the gap of 0.1 eV is HSE06's by our DFT code. Spin–orbit coupling is left out, and may narrow that gap by up to about 1 eV. The 4f electrons of Ho are held in the core, so any band edge, level or trapping that they would bring is left out.", "As the Fermi level rises through the gap, the defect's charge goes from 0 to −1, then −2, then −3. (0/−1) is shallow: no deeper state of its hole was found, and a hydrogen-like model with a calculated band mass of 0.24 free-electron masses binds it by under 0.01 eV. (−1/−2) is shallow: no deeper state of its hole was found, and a hydrogen-like model with a calculated band mass of 0.24 free-electron masses binds it by roughly 0.032 eV. (−2/−3) is shallow: no deeper state of its hole was found, and a hydrogen-like model with a calculated band mass of 0.24 free-electron masses binds it by roughly 0.072 eV. No positive state was found to be stable in the gap.", "Counting from the valence-band top, the study from r²SCAN's energies, in the same gap, has (0/−1) shallow, under 0.01 eV from the valence-band top by a hydrogen-like model; (−1/−2) shallow, about 0.032 eV from the valence-band top by a hydrogen-like model; (−2/−3) shallow, about 0.072 eV from the valence-band top by a hydrogen-like model.", "At a charge of −3, its 4 nearest Pd (at first 2.88 Å away) move about 0.1 Å outwards, and its 6 nearest Bi (at first 3.33 Å away) move about 0.1 Å inwards.", "In HSE06 some of the charge is in a band at a charge of −1 and −2, so those are left out.", "These further numbers aren't settled. States at a charge of −1 and −2 aren't counted, since some of the charge is in a band. If they are counted, then by HSE06's own states, at −1, −2 and −3, (−1/−2) lies 0.16 eV inside the valence band, and (−2/−3) lies 0.03 eV inside the valence band. The energy of so spread a hole depends on the cell. At its one k-point, the perfect crystal's highest filled level lies 0.61 eV below the valence-band top, and the hole gains up to 0.11 eV by exchange with itself.", "With so narrow a gap in r²SCAN the bands are far from parabolic, so the band mass is rough, and so is a shallow level's depth.", "A shallow level's depth isn't the hybrid's own, since the model takes its mass and permittivity from the study in r²SCAN. The level (−1/−2) lies so near the conduction-band bottom that the charge −2 may not be stable. The level (−2/−3) lies so near the conduction-band bottom that the charge −3 may not be stable.", "In r²SCAN the crystal's bands meet or nearly do, so its step to the valence-band top is rough.", "The remaining notes are on the crystal's structure and ground state.", "The ground state's bands, in r²SCAN, touch or overlap only slightly, and that functional can close a real gap."]}, "run_times": {"this_property": ["Our DFT code, r²SCAN single point, 2 runs (3 atoms): 5 s (5×5×5 k-mesh) and 10 s (14×14×14 k-mesh) on 4 vCPUs (AMD EPYC).", "Our DFT code, HSE06 single point (3 atoms, 6×6×6 k-mesh): 10 s on 16 vCPUs (AMD EPYC).", "Our DFT code, HSE06 single point with band energies, 3 runs (3 atoms, 6×6×6 k-mesh, bands at 2 k-points): 25 to 27 s each on 16 vCPUs (AMD EPYC), summing to 77 s.", "Our DFT code, r²SCAN single point with band energies (3 atoms, 6×6×6 k-mesh, bands at 4 k-points): 7 s on 4 vCPUs (AMD EPYC).", "Our DFT code, r²SCAN DFPT permittivity and Born charges with their ground state (3 atoms, 5×5×5 k-mesh): 34 s on 4 vCPUs (AMD EPYC).", "Our DFT code, r²SCAN DFPT Γ-point phonons with their ground state (3 atoms, 5×5×5 k-mesh): 57 s on 4 vCPUs (AMD EPYC).", "pydefect, finite-size charge corrections, 16 runs: 2 to 3 s each on 4 vCPUs, summing to 36 s.", "Its runs, timed or not, include those on the perfect crystal, and the semilocal search for the defect's structures."]}}